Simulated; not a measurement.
{"step": "SiI3N(C(CH3)(NCH3))(CH3)* → SiI2N(C(CH3)(NCH3))(CH3)* + I*", "face": "CoSi₂(111)", "about": "Part of a network of reactions for the thermal atomic layer deposition of CoSi2 on itself. The slab was cut from the crystal at rev-vdW-DF2's lattice (a = 5.349 Å), and is 10.7 Å thick, with its lowest 50% of atoms held and Si outermost. In rev-vdW-DF2 it had the lowest surface energy of 18 endings of 9 low-index faces that aren't polar, each in its smallest cell, at chemical potentials midway between those of the film's equilibria with its two neighbouring solids. In rev-vdW-DF2's tests of this slab with Cl, CO and an adatom, a finer k-mesh than the energies' moved an energy of adsorption by up to 0.02 eV (1.6%), a wider cell (where the site was the same) by 0.01 eV (1.2%), and more held layers by 0.09 eV (7.5%), where the percentages are of those energies' mean size.", "method": "Plane-wave PAW DFT in our DFT code. rev-vdW-DF2 made the structures and vibrations, from starts that learned potentials proposed, and r²SCAN+rVV10, optB88-vdW and RPBE are single points on those structures. optB88-vdW is close kin to rev-vdW-DF2, so their agreement shows little, and RPBE has no dispersion, so it binds large fragments too weakly. A star marks what is adsorbed. Each fragment is alone in its cell on a clean face, where a film that grows is crowded and rough. Energies are electronic, with no zero-point energy unless they say so. The slab is Co48Si96, with its lowest 72 atoms held, in a cell of 1.49 nm² by 30 Å, with a dipole correction. Its k-mesh is 2×2 shifted for structures and 3×3 shifted for energies, which are extrapolated from a Gaussian smearing of 0.2 eV. Each energy had a search for lower electronic states. rev-vdW-DF2's also tested for a magnet, and the other methods have spin only where it found one. Wavenumbers are with the slab held still, so by the reduced mass the stretch of a bond to one of its atoms is too low, by up to about half where that atom is much the lighter. Reactants and products are each at their lowest found, and apart, from runs that aren't among those timed here. For a metal complex that any cycle doses, a whole silane, H2, O2, O3 and N2O, that is only among the forms in which it lands from the gas. Free molecules and solids were relaxed in rev-vdW-DF2 too, in cells and meshes of their own, and each method has one cutoff for them and the slab. Atoms count as bonded within 1.22 times the sum of their covalent radii plus 0.1 Å, and hollows of different stacking aren't told apart.", "search": "The learned potential PET-MAD began 18 scans and 40 guesses with the bonds half made, and refined the lowest, which it also tried at 24 other places. Another learned potential climbed from 32 copies of the lowest tops. DFT tried 3 of the lowest paths, and a lower one may exist. Moves between sites and conformers are taken to be faster than the step. One calculator jumped between all these structures, which is the likely cause of any warning on its trajectory's energy.", "known_errors": ["Against 15 barriers of small molecules on Ru, Rh, Ir and NiAl, derived from measurements (three are those of functionals that match molecular beams, one of them RPBE), the mean absolute error was 0.41 eV (46% of the mean size) in rev-vdW-DF2, 0.50 (55%) in r²SCAN+rVV10, 0.35 (39%) in optB88-vdW and 0.16 (18%) in RPBE. On average rev-vdW-DF2 put the 7 from the gas 0.56 eV (77%) too low, the 5 splittings on the surface 0.29 eV (31%) too low and the 3 recombinations 0.28 eV (22%) too high. In rev-vdW-DF2, 29 differences between them of over 0.2 eV (0.87 on average) were 58% off, and 86% had the right sign. So rev-vdW-DF2 missed our pass mark (0.2 eV and 25%, with differences under 50% off and 85% right in sign). RPBE met it. Trends between faces are barely tested. No measured case had a halogen, a precursor or a large ligand, or was on Mo or a silicide.", "A random 162 steps were searched again on PET-MAD alone, about three times as hard and from another seed. In rev-vdW-DF2 its top was over 0.1 eV lower (about 14% of a typical barrier) in 24, and that much higher in 11. Only 10 of the lower ones were converged saddles that lead to the products, and those were at most 0.5 eV lower.", "As a test of the program alone, VASP made r²SCAN+rVV10 single points on the same structures for 1099 steps of smaller fragments without spin. Its barriers differed from our DFT code's by a mean 0.004 eV (0.6% of their mean size), and by at most 0.03."], "outcome": "The top is a saddle that was converged on DFT's forces, with a negative curvature along its mode. DFT relaxations from its two sides gave the structures before and after it. Those could stop at 0.05 eV/Å, so either may be a shelf and no true minimum.", "top_above_the_reactants_eV": {"rev-vdW-DF2": 0.21, "r²SCAN+rVV10": 0.36, "optB88-vdW": 0.21, "RPBE": 0.64, "range": "0.43 eV, 121% of their mean size (0.15 eV without RPBE)"}, "top_above_the_free_molecule_eV": {"rev-vdW-DF2": -0.52, "r²SCAN+rVV10": -0.51, "optB88-vdW": -0.65, "RPBE": 1.26, "range": "1.91 eV, 260% of their mean size (0.14 eV without RPBE)", "signs": "differ, but only by RPBE's"}, "reaction_energy_eV": {"rev-vdW-DF2": -2.23, "r²SCAN+rVV10": -2.47, "optB88-vdW": -2.1, "RPBE": -1.42, "range": "1.05 eV, 51% of their mean size (0.37 eV without RPBE)", "signs": "agree"}, "rates": {"about": "By transition-state theory, at kT/h over the highest in free energy of the top and the two sides, with no tunnelling, diffusion or count of equivalent paths. Where two fragments meet, a constant is per site, and is to be multiplied by both coverages. The adsorbate's atoms vibrate harmonically on a rigid slab, with imaginary modes and those under 50 cm⁻¹ raised to that, which understates the entropy of what is loosely bound.", "°C": [200, 300, 400], "forward": {"rev-vdW-DF2_zero_point_change_to_the_top_eV": -0.01, "rev-vdW-DF2_prefactor_over_the_top_at_300_°C_per_s": "5.3e+12", "log10_rate_constant_per_s": {"rev-vdW-DF2": [10.6, 11.0, 11.3], "r²SCAN+rVV10": [9.0, 9.7, 10.1], "optB88-vdW": [10.6, 11.0, 11.3], "RPBE": [6.0, 7.2, 8.0], "range": [4.6, 3.8, 3.3], "range_without_RPBE": [1.6, 1.3, 1.2]}}, "backward": {"rev-vdW-DF2_zero_point_change_to_the_top_eV": -0.03, "rev-vdW-DF2_prefactor_over_the_top_at_300_°C_per_s": "5.6e+12", "log10_rate_constant_per_s": {"rev-vdW-DF2": [-12.9, -8.4, -5.3], "r²SCAN+rVV10": [-17.1, -11.9, -8.2], "optB88-vdW": [-11.5, -7.3, -4.3], "RPBE": [-8.9, -5.1, -2.4], "range": [8.2, 6.8, 5.8], "range_without_RPBE": [5.6, 4.6, 3.9]}}, "from_the_gas": {"about": "Of an ideal gas that is trapped at every collision, and then either leaves or takes this step, on 15 sites a nm².", "collisions_per_site_and_s_at_10_Pa": [3600.0, 3300.0, 3000.0], "log10_chance_per_collision": {"rev-vdW-DF2": [-2.6, -3.4, -4.0], "r²SCAN+rVV10": [-2.8, -3.5, -4.1], "optB88-vdW": [-1.3, -2.3, -3.0], "RPBE": [-21.6, -19.1, -17.3], "range": [20.3, 16.8, 14.3], "range_without_RPBE": [1.5, 1.2, 1.1]}}}, "in_rev-vdW-DF2": {"apart": {"SiI3N(C(CH3)(NCH3))(CH3)*": "N to 1 Si", "SiI2N(C(CH3)(NCH3))(CH3)*": "N to 1 Si; Si to 1 Co and 3 Si", "I*": "I to 1 Co and 1 Si"}, "along_the_path": {"before": {"eV_against_the_top_on_the_structures_mesh": -0.2, "parting_Si16–I17_Å": 2.44, "bonded": "N to 1 Si"}, "top": {"eV_against_the_top_on_the_structures_mesh": 0.0, "parting_Si16–I17_Å": 2.78, "bonded": "N to 1 Si; I to 1 Co and 1 Si"}, "after": {"eV_against_the_top_on_the_structures_mesh": -0.29, "parting_Si16–I17_Å": 3.45, "bonded": "N to 1 Si; I to 1 Co and 1 Si; I to 1 Si"}}, "at_the_top": {"bonds_to_the_slab_Å": {"N5–Si(s)": [1.89], "I17–Si(s)": [2.91], "I17–Co(s)": [2.98]}, "own_bonds_Å": {"C1–N5": 1.47, "N5–C6": 1.35, "C6–C7": 1.5, "C6–N11": 1.34, "N11–C12": 1.48, "N11–Si16": 1.84, "Si16–I17": 2.78, "Si16–I18": 2.52, "Si16–I19": 2.53}, "bader_charge_e": -0.48, "bader_charges_e": {"C1": 0.3, "N5": -1.34, "C6": 1.0, "C7": 0.01, "N11": -1.41, "C12": 0.29, "Si16": 1.37, "I17": -0.19, "I18": -0.4, "I19": -0.41}, "work_function_eV": {"clean": 5.15, "with_it": 4.68}, "d_band_centre_of_the_bonded_atoms_when_clean_eV": -1.25, "largest_move_of_a_slab_atom_Å": 0.25, "wavenumbers_cm-1": "36i 12 23 25 36 43 53 61 65 80 96 118 148 161 180 201 227 249 266 289 318 368 372 386 401 476 608 636 843 937 999 1032 1046 1068 1086 1125 1162 1327 1355 1360 1391 1402 1404 1417 1431 1436 1443 1484 2920 2926 2940 2988 2993 2997 3006 3029 3084", "structure_Å": "C1 0.00 0.00 2.51; H2 1.04 -0.37 2.46; H3 -0.22 0.35 3.54; H4 -0.10 0.86 1.84; N5 -1.00 -1.01 2.11; C6 -1.21 -2.01 3.00; C7 -0.05 -2.54 3.79; H8 0.72 -2.93 3.11; H9 0.40 -1.71 4.36; H10 -0.35 -3.31 4.51; N11 -2.45 -2.45 3.22; C12 -3.56 -1.51 2.93; H13 -3.22 -0.48 3.14; H14 -4.41 -1.76 3.57; H15 -3.89 -1.56 1.88; Si16 -3.06 -4.00 4.01; I17 -5.10 -4.64 2.23; I18 -1.40 -5.83 3.49; I19 -2.95 -3.41 6.47; Si(s) -1.34 -1.12 0.25; Co(s) -5.70 -4.92 -0.68; Si(s) -4.58 -2.99 -0.11"}}, "notes": ["SiI3N(C(CH3)(NCH3))(CH3)* is taken as it lands from the gas, with no full bond from its Si to the slab. A form with one may be much lower, and may be the one in which it lands on another face.", "Whatever has over nine atoms other than H is in a wider cell than the rest. Each energy is taken against its own cell's clean slab.", "In RPBE the reactant lies above the free molecule at this structure, so that method's rates here mean little."], "run_times": ["a search for a fragment's poses with the learned potential PET-MAD (163 atoms): 2,286 s on 16 vCPUs (AMD EPYC).", "a search for a step's saddles with the learned potential PET-MAD (163 atoms): 1,120 s on 16 vCPUs (AMD EPYC).", "rev-vdW-DF2 search for a saddle and its ends in our DFT code, with the learned potential PET-MAD choosing the steps, 2 runs (163 atoms): 1,054 to 1,148 s each on 16 vCPUs (AMD EPYC).", "rev-vdW-DF2 relaxation of a slab in our DFT code (144 atoms): 66 s on 16 vCPUs (AMD EPYC).", "rev-vdW-DF2 single point on a slab in our DFT code, with a search for lower electronic states, 3 runs (144 to 163 atoms): 41 to 690 s each on 16 vCPUs (AMD EPYC).", "r²SCAN+rVV10 single point on a slab in our DFT code, with a search for lower electronic states, 2 runs (144 to 163 atoms): 256 to 734 s each on 16 vCPUs (AMD EPYC, Intel Xeon).", "optB88-vdW single point on a slab in our DFT code, with a search for lower electronic states, 2 runs (144 to 163 atoms): 76 to 214 s each on 16 vCPUs (AMD EPYC, Intel Xeon).", "RPBE single point on a slab in our DFT code, with a search for lower electronic states, 2 runs (144 to 163 atoms): 65 to 172 s each on 16 vCPUs (AMD EPYC, Intel Xeon).", "searches for saddles and their ends with a learned potential, and not DFT (163 atoms): 27 s on one shared H100.", "rev-vdW-DF2 force constants of an adsorbate by finite differences in our DFT code, 4 runs (163 atoms): 504 to 2,038 s each on 16 vCPUs (AMD EPYC, Intel Xeon)."]}